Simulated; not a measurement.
{"formula": "Ca6Se5S", "space_group": "C2/m", "property": "Seebeck coefficient against doping and temperature", "of": {"carriers": "holes"}, "method": {"name": "Boltzmann equation at a constant relaxation time, on r²SCAN's bands with spin–orbit coupling and without rVV10", "program": "The DFT code and BoltzTraP2 26.3.1", "known_error": "In our only tests with gaps over 1 eV in r²SCAN, on three oxides and TiCoSb, whose gaps reach 2.2 eV, it fell short of all 14 measured coefficients, typically by a third."}, "notes": ["BoltzTraP2 interpolated the bands from 426 k-points that symmetry leaves distinct, and misses further points near the edges by about 1 meV.", "Each mass is that of one parabolic band with as many holes and the same conductivity or Seebeck coefficient.", "The values without an axis are for grains of all orientations side by side. In so low a symmetry the axes are the conductivity's principal ones, which are found anew at each doping and temperature.", "While one sign of carrier conducts, the coefficient depends on how the relaxation time changes with energy, and not on its length. The second set of values has scattering in proportion to the density of states, which in doped crystals missed measurements by more, nearly always falling short, and sometimes had the wrong sign.", "Doping only moves the Fermi level in the static crystal's bands, which is crude at 10²¹ per cm³. Phonon drag and polarons are left out, and whether the crystal can be so doped or so heated isn't calculated.", "The remaining notes are on the crystal's structure and ground state.", "The gap in r²SCAN+rVV10 is typically 20 to 30% too narrow, by our tests."], "caution": "Some of these results are doubtful; see the notes after them.", "values": {"net_doping_per_cm3": [1e+18, 1e+19, 1e+20, 1e+21], "seebeck_coefficient_microvolt_per_K": {"300 K": [490, 295, 122, 36], "600 K": [585, 387, 200, 74], "900 K": [645, 448, 256, 108]}, "seebeck_coefficient_with_scattering_by_density_of_states_microvolt_per_K": {"300 K": [434, 242, 81, 7], "600 K": [525, 328, 144, 21], "900 K": [578, 380, 189, 41]}, "seebeck_coefficient_by_axis_microvolt_per_K": {"best conducting": {"300 K": [490, 295, 122, 36], "600 K": [584, 387, 200, 74], "900 K": [645, 448, 256, 108]}, "second": {"300 K": [491, 295, 122, 36], "600 K": [585, 387, 200, 74], "900 K": [645, 448, 256, 108]}, "third": {"300 K": [491, 295, 122, 36], "600 K": [585, 388, 200, 73], "900 K": [646, 448, 257, 106]}}, "conductivity_over_relaxation_time_1e18_per_ohm_m_s": {"300 K": [0.041, 0.41, 3.9, 28], "600 K": [0.037, 0.37, 3.5, 27], "900 K": [0.033, 0.33, 3.2, 26]}, "conductivity_over_relaxation_time_by_axis_1e18_per_ohm_m_s": {"best conducting": {"300 K": [0.041, 0.41, 3.9, 28], "600 K": [0.037, 0.37, 3.6, 27], "900 K": [0.033, 0.33, 3.2, 26]}, "second": {"300 K": [0.041, 0.4, 3.8, 28], "600 K": [0.037, 0.37, 3.5, 27], "900 K": [0.033, 0.33, 3.2, 26]}, "third": {"300 K": [0.041, 0.4, 3.8, 28], "600 K": [0.037, 0.37, 3.5, 27], "900 K": [0.033, 0.33, 3.2, 26]}}, "fermi_level_below_the_valence_band_top_eV": {"300 K": [-0.08, -0.02, 0.07, 0.3], "600 K": [-0.22, -0.1, 0.04, 0.29], "900 K": [-0.39, -0.21, -0.02, 0.27]}, "conductivity_mass_in_electron_masses": {"300 K": [0.69, 0.69, 0.73, 1.0], "600 K": [0.76, 0.77, 0.8, 1.0], "900 K": [0.85, 0.85, 0.88, 1.1]}, "seebeck_mass_in_electron_masses": {"300 K": [0.98, 0.98, 0.99, 1.2], "600 K": [1.0, 1.0, 1.0, 1.3], "900 K": [1.1, 1.1, 1.1, 1.3]}, "highest_power_factor_over_relaxation_time_1e10_W_per_m_K2_s": {"300 K": 5.8, "600 K": 16, "900 K": 30}, "doping_at_that_power_factor_per_cm3": {"300 K": 8e+19, "600 K": 3e+20, "900 K": 1e+21}, "seebeck_coefficient_at_that_power_factor_microvolt_per_K": {"300 K": 139, "600 K": 134, "900 K": 108}, "gap_of_these_bands_eV": 2.39}, "structure": {"cell": {"a": 7.19, "b": 12.452, "c": 7.188, "beta": 109.48}, "sites": [["Ca", "4i", 0.2551, 0, 0.7468], ["Ca", "8j", 0.246, 0.3364, 0.7471], ["Se", "2a", 0, 0, 0], ["Se", "4g", 0, 0.3324, 0], ["Se", "4h", 0, 0.1667, 0.5], ["S", "2d", 0, 0.5, 0.5]], "relaxed_in": "r²SCAN+rVV10", "starting_structure": "a calculated one from the Alexandria database"}, "ground_state": {"method": "r²SCAN+rVV10", "program": "dft", "energy_above_hull_meV_per_atom": 5, "magnetic_order": "none"}, "notes_on_the_results": {"notes": ["The bands have a gap of 2.39 eV, against a gap of 2.51 eV without spin–orbit coupling.", "Within 0.3 eV of their top, the valence bands have maxima at Γ (one valley, shared by 2 bands).", "The highest power factor is sought among the dopings of 10¹⁷ to 10²¹ per cm³ that give the coefficient the carriers' own sign, and leave the Fermi level within 0.5 eV of the gap. At 900 K it is still rising at one of those limits."]}, "run_times": {"this_property": ["r²SCAN single point, 2 runs (12 atoms): 11 s (36 k-points) and 24 s (135 k-points) on 4 vCPUs (AMD EPYC).", "r²SCAN single point with band energies (12 atoms, 36 k-points, bands at 84 k-points): 16 s on 16 vCPUs (AMD EPYC).", "r²SCAN single point with band energies, 2 runs (12 atoms, 36 k-points): 19 s (bands at 23 k-points) and 24 s (bands at 34 k-points) on 4 vCPUs (AMD EPYC).", "r²SCAN+SOC single point with band energies, 3 runs (12 atoms, 36 k-points): from 31 s (bands at 46 k-points) to 1.8 min (bands at 230 k-points) on 16 vCPUs (AMD EPYC), summing to 3.7 min.", "BoltzTraP2, band interpolation and Boltzmann transport (12 atoms, 10 bands, 426 irreducible k-points): 6 s on 4 vCPUs (AMD EPYC).", "BoltzTraP2, band interpolation and search for valleys (12 atoms, 10 bands, 426 irreducible k-points): 3 s on 4 vCPUs (AMD EPYC).", "Together these used 70 vCPU-minutes."]}}